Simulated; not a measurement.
{"formula": "Y2O3", "space_group": "P-3m1", "property": "phonon spectrum", "method": {"name": "harmonic phonons by finite displacements in r²SCAN", "program": "The DFT code for the forces and phonopy 4.13 for the interpolation, with our own scripts for the force constants and sums", "known_error": "In our tests of r²SCAN on insulators without moments, the highest optical frequency at Γ, without any longitudinal shift, was typically 1.3% from the measured one (91 crystals) and the entropy at 298 K 1.2% (62), with nine in ten within about 6 and 4%, but one soft polar mode was 30% too low."}, "notes": ["The force constants are from frozen waves at 13 distinct wavevectors, on a superlattice that is at least 14 Å across.", "The LO–TO splitting is from Born charges and ε∞ found by perturbation theory with r²SCAN.", "The optical frequencies at Γ are without the shift of the longitudinal modes.", "The sums over the modes are given whether or not the crystal survives to each temperature, and leave out anharmonicity and thermal expansion.", "An instability between the calculated wavevectors could be missed, as could a weak one to a uniform strain.", "The Debye temperature is that of a Debye spectrum with the same mean frequency, and can lie far from the usual one, which rests on the sound waves.", "The dispersion's lines are in the reciprocal axes of the conventional cell, and run from Γ up to the wave that doubles the primitive cell. A point with * is interpolated, which is least sure for the lowest branches, and can make a real mode imaginary. At ζ = 0 the longitudinal modes have their shift for that direction.", "The remaining notes are on the crystal's structure and ground state.", "The gap in r²SCAN is typically 20 to 30% too narrow, by our tests."], "caution": "The crystal's structure or ground state is in some doubt; see the notes after the results.", "values": {"has_imaginary_modes": false, "highest_frequency_cm-1": 649, "optical_frequencies_at_gamma_cm-1": [141, 141, 224, 224, 244, 248, 459, 459, 482, 486, 503, 503], "highest_longitudinal_frequency_at_gamma_cm-1": 649, "frequencies_at_zone_boundary_cm-1": {"A": [83, 83, 123, 123, 139, 183, 224, 224, 452, 452, 474, 479, 507, 507, 562], "L": [88, 114, 146, 162, 163, 269, 293, 310, 312, 382, 417, 420, 507, 557, 603], "M": [105, 145, 151, 155, 202, 240, 270, 295, 344, 361, 416, 435, 507, 572, 591]}, "dispersion_cm-1": {"(ζ, 0, 0)": {"ζ = 0": [0, 0, 0, 141, 141, 223, 244, 248, 334, 459, 482, 486, 503, 503, 649], "ζ = 1/8*": [41, 47, 89, 141, 157, 231, 242, 259, 326, 431, 455, 476, 503, 542, 643], "ζ = 1/4": [75, 90, 146, 148, 203, 230, 246, 285, 314, 376, 439, 460, 506, 565, 626], "ζ = 3/8*": [97, 123, 155, 161, 209, 255, 262, 269, 340, 354, 422, 443, 508, 571, 604], "ζ = 1/2": [105, 145, 151, 155, 202, 240, 270, 295, 344, 361, 416, 435, 507, 572, 591]}, "(ζ, ζ, 0)": {"ζ = 0": [0, 0, 0, 141, 141, 223, 244, 248, 334, 459, 482, 486, 503, 503, 649], "ζ = 1/6*": [66, 112, 146, 175, 197, 227, 258, 297, 308, 362, 441, 453, 506, 568, 616], "ζ = 1/4": [93, 129, 151, 194, 199, 252, 275, 277, 334, 362, 425, 428, 516, 571, 588], "ζ = 1/3*": [102, 137, 137, 197, 197, 256, 282, 282, 336, 397, 397, 418, 524, 573, 573], "ζ = 1/2": [105, 145, 151, 155, 202, 240, 270, 295, 344, 361, 416, 435, 507, 572, 591]}, "(0, 0, ζ)": {"ζ = 0": [0, 0, 0, 141, 141, 223, 223, 248, 459, 459, 463, 482, 503, 503, 561], "ζ = 1/8*": [28, 28, 41, 139, 139, 224, 224, 242, 458, 458, 465, 482, 504, 504, 561], "ζ = 1/4": [54, 54, 81, 134, 134, 224, 224, 224, 456, 456, 469, 480, 505, 505, 562], "ζ = 3/8*": [74, 74, 117, 127, 127, 200, 224, 224, 453, 453, 472, 479, 507, 507, 562], "ζ = 1/2": [83, 83, 123, 123, 139, 183, 224, 224, 452, 452, 474, 479, 507, 507, 562]}}, "density_of_states": {"bin_width_cm-1": 40, "percent_of_modes": [0, 2, 8, 13, 9, 6, 10, 8, 4, 5, 10, 5, 6, 1, 9, 3, 0]}, "mean_frequency_cm-1": 315, "mean_frequency_by_element_cm-1": {"Y": 193, "O": 397}, "debye_temperature_of_the_mean_frequency_K": 605, "widest_gap_cm-1": 0, "zero_point_energy_meV_per_atom": 58.6, "vibrational_free_energy_meV_per_atom": {"50 K": 58, "100 K": 57, "200 K": 47, "298 K": 29, "600 K": -63, "1000 K": -243}, "vibrational_entropy_J_per_K_mol_atoms": {"50 K": 1.2, "100 K": 5.1, "200 K": 13.8, "298 K": 21.1, "600 K": 36.6, "1000 K": 48.9}, "isochoric_heat_capacity_J_per_K_mol_atoms": {"50 K": 3.0, "100 K": 8.7, "200 K": 16.4, "298 K": 20.1, "600 K": 23.5, "1000 K": 24.4}, "isochoric_specific_heat_at_298_K_J_per_g_K": 0.446, "mean_on_site_force_constant_N_per_m": {"Y": 248, "O": 168}, "rms_displacement_along_one_axis_at_298_K_Å": {"Y": 0.071, "O": 0.087}, "rms_displacement_along_one_axis_at_0_K_Å": {"Y": 0.035, "O": 0.058}, "rms_displacement_by_axis_at_298_K_Å": {"Y": {"c": 0.069, "perpendicular to c": 0.072}, "O": {"c": 0.086, "perpendicular to c": 0.088}}}, "measured": ["Measured on Y2O3 (Ia-3): Debye temperature 451 K.", "Measured on Y2O3 (cubic, Ia-3): Debye temperature 465 K (single crystal).", "Measured on Y2O3 (Ia-3): heat capacity 99.27 J/(mol K).", "Measured on Y2O3 (Ia-3): heat capacity 102.8 J/(mol K) (300 K).", "Measured on Y2O3 (Ia-3): heat capacity 103.1 J/(mol K), or 20.63 J/(K·mol of atoms).", "Measured on Y2O3 (Ia-3): highest zone-centre phonon 592 cm⁻¹ (powder, Raman).", "Measured on Y2O3 (Ia-3): standard entropy 99.1 J/(mol K), or 19.82 J/(K·mol of atoms) (298.15 K, evaluated compilation).", "Measured on Y2O3 (cubic, Ia-3): standard entropy 99 J/(mol K) (298 K)."], "structure": {"cell": {"a": 3.656, "c": 5.847}, "sites": [["Y", "2d", "1/3", "2/3", 0.2492], ["O", "1a", 0, 0, 0], ["O", "2d", "1/3", "2/3", 0.6467]], "relaxed_in": "r²SCAN", "starting_structure": "a calculated one from the Open Quantum Materials Database"}, "ground_state": {"method": "r²SCAN", "program": "dft", "energy_above_hull_meV_per_atom": 55, "magnetic_order": "none"}, "notes_on_the_results": {"notes": ["The zone's boundary is listed only where a wave doubles the cell. The softest mode there has 88% of its kinetic energy on Y and 12% on O, and moves the atoms mostly perpendicular to c. Y moves furthest.", "The spectrum has no gap wider than 6 cm⁻¹.", "The remaining notes are on the crystal's structure and ground state.", "The crystal lies 55 meV per atom above another structure of this formula, a measured one (COD 1513300) in space group Ia-3."]}, "run_times": {"this_property": ["r²SCAN single point, 66 runs: from 6 s (5 atoms, 192 k-points) to 36 s (20 atoms, 48 k-points) on 4 vCPUs, summing to 22 min.", "r²SCAN DFPT permittivity and Born charges with their ground state (5 atoms, 196 k-points, further k-points of its own for the field's response): 10 s on 4 vCPUs (Intel Xeon Platinum 8488C).", "phonopy, phonon spectrum and thermal properties from given force constants (5 atoms): 2 s on 4 vCPUs (AMD EPYC).", "phonopy, phonon density of states from given force constants (5 atoms): 2 s on 4 vCPUs (AMD EPYC).", "phonopy, phonon dispersion from given force constants (5 atoms): 2 s on 4 vCPUs (AMD EPYC).", "Together these used 91 vCPU-minutes."]}}